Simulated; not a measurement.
{"formula": "NbMo2Se4S2", "space_group": "R3m", "property": "magnetic ground state among collinear orders", "method": {"name": "r²SCAN+rVV10", "program": "dft", "known_error": "On metals with no moment on V to Ni or in an f shell in our tests, it told rightly whether a magnet has a net moment or is an antiferromagnet in 4 of 7, gave moments to 7 of 18 that have no magnetic order, and made weak magnets' moments several times too large. Its competing phases and elements may have used any of our builds. Put on one zero, their energies agreed within 0.13 meV per atom in nine of ten, but about one magnetic run in fifty ended in another state."}, "notes": ["The moments are spins alone, and a site's is that within a sphere whose radius is about 0.4 of its atom's shortest bond."], "caution": "Some of these results are doubtful; see the notes after them.", "structure": {"cell": {"a": 3.321, "c": 57.361}, "sites": [["Nb", "3a", 0, 0, 0], ["Mo", "3a", 0, 0, 0.223], ["Mo", "3a", 0, 0, 0.7766], ["Se", "3a", 0, 0, 0.0812], ["Se", "3a", 0, 0, 0.1387], ["Se", "3a", 0, 0, 0.8609], ["Se", "3a", 0, 0, 0.9185], ["S", "3a", 0, 0, 0.306], ["S", "3a", 0, 0, 0.3606]], "relaxed_in": "r²SCAN+rVV10", "starting_structure": "a calculated one from the Alexandria database"}, "values": {"magnetic_order": "antiferromagnetic", "kind_of_order_is_decided_in_this_method": false, "net_moment_μB_per_formula_unit": 0.0, "site_moments_μB": {"Nb": [0.41, -0.41]}}, "ground_state": {"method": "r²SCAN+rVV10", "program": "dft", "energy_above_hull_meV_per_atom": 6}, "notes_on_the_results": {"notes": ["The crystal's relaxation began in space group P3m1 with 9 atoms in the primitive cell, and didn't keep that symmetry.", "The magnetic order is undecided, since the lowest states are too close to rank with confidence. One of them has a net moment of 0.8 μB per formula unit, and the values are for another. Spins are parallel out to 18.49 Å, and opposed in all of the Nb–Nb pairs at 19.22 Å and in all at 19.50 Å. The spins form alternating (001) layers, 19.1 Å apart. DFT often gives a metal weak moments that the real one lacks, so this one's may not be real.", "This is the lowest state found from 17 collinear starts. With the two compared states relaxed and with the full k-points, this state lies 0.5 meV per Nb below parallel spins.", "The starting structure's symmetry leaves electrons in a partly filled degenerate level, so strains that split it were tried too, and led to this state. Parallel spins weren't found with the same distortion, so the small difference between the two may hold more than a coupling of the spins."]}}